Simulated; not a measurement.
{"series": "Capture at the levels of Cr_Al in zinc-blende AlAs", "what_changes": "the charge", "about": "These values are gathered from the members' own records, and the series may have further members that aren't given here. A pair of members is compared in the methods that have both. The methods disagree on it if two put it in opposite orders, each by more than any stated margin, and it's otherwise too close to tell if one is within that margin. Signs are counted likewise. A percentage is null where the mean size is within the margin. Agreement between methods doesn't show that they're right.", "quantities": [{"quantity": "the level above the valence band, in eV", "methods_and_checks": ["DFT, in supercells of 120 to 224 sites, with the screened hybrid HSE06, r²SCAN with 1/ε∞ of exact exchange (DD-r²SCAN), the middle-range hybrid HISS and plain r²SCAN. Each has its own band edges and its own curves, along the line between the two charges' minima. A small v is a vacancy. HSE06's levels passed their lab check, missing 55 measured ones, mostly in Si, Ge and GaN, by 0.13 eV on average (10% of the gap), while HISS's and r²SCAN's failed it. HSE06's differences within a host missed by 0.14 eV, nearly their own mean size, its only three in oxides were about 0.4 eV too shallow, and no gate oxide or silicon nitride was checked."], "members": [{"member": "(+1/0)", "note": "Its own record has further notes.", "HSE06": 0.34, "DD-r²SCAN": 0.48, "HISS": 0.33, "r²SCAN": 0.41}, {"member": "(0/-1)", "HSE06": 0.99, "DD-r²SCAN": 1.18, "HISS": 0.94, "r²SCAN": 1.05}], "agreement": {"margin": 0.03, "all methods": {"on_each_member's_sign": {"agree": 2, "disagree": 0}, "on_each_pair's_order": {"disagree": 0}}, "DD-r²SCAN against HSE06": {"on_each_member's_sign": {"agree": 2, "disagree": 0}, "on_each_pair's_order": {"disagree": 0}, "mean_difference": 0.165, "mean_absolute_difference_as_percent_of_the_mean_size": 24.8, "mean_absolute_difference_in_changes_between_members_as_percent_of_their_mean_size": 7.7}, "HISS against HSE06": {"on_each_member's_sign": {"agree": 2, "disagree": 0}, "on_each_pair's_order": {"disagree": 0}, "mean_difference": -0.03, "mean_absolute_difference_as_percent_of_the_mean_size": 4.5, "mean_absolute_difference_in_changes_between_members_as_percent_of_their_mean_size": 6.2}, "r²SCAN against HSE06": {"on_each_member's_sign": {"agree": 2, "disagree": 0}, "on_each_pair's_order": {"disagree": 0}, "mean_difference": 0.065, "mean_absolute_difference_as_percent_of_the_mean_size": 9.8, "mean_absolute_difference_in_changes_between_members_as_percent_of_their_mean_size": 1.5}}}, {"quantity": "the mean of the two charges' relaxation energies, in eV", "methods_and_checks": ["DFT, in supercells of 120 to 224 sites, with the screened hybrid HSE06, r²SCAN with 1/ε∞ of exact exchange (DD-r²SCAN), the middle-range hybrid HISS and plain r²SCAN. Each has its own band edges and its own curves, along the line between the two charges' minima. A small v is a vacancy. These missed their lab check: 20 in HSE06, mostly in GaN, were too large by 0.17 eV on average (53% of their mean), as an offset and not a factor, though changes within a host were good to 28%."], "members": [{"member": "(+1/0)", "note": "Its own record has further notes.", "HSE06": 0.19, "DD-r²SCAN": 0.19, "HISS": 0.19, "r²SCAN": 0.19}, {"member": "(0/-1)", "HSE06": 0.19, "DD-r²SCAN": 0.19, "HISS": 0.2, "r²SCAN": 0.17}], "agreement": {"margin": 0.03, "all methods": {"on_each_member's_sign": {"agree": 2, "disagree": 0}, "on_each_pair's_order": {"agree": 0, "disagree": 0}}, "DD-r²SCAN against HSE06": {"on_each_member's_sign": {"agree": 2, "disagree": 0}, "on_each_pair's_order": {"agree": 0, "disagree": 0}, "mean_difference": 0.0, "mean_absolute_difference_as_percent_of_the_mean_size": 0.0, "mean_absolute_difference_in_changes_between_members_as_percent_of_their_mean_size": null}, "HISS against HSE06": {"on_each_member's_sign": {"agree": 2, "disagree": 0}, "on_each_pair's_order": {"agree": 0, "disagree": 0}, "mean_difference": 0.005, "mean_absolute_difference_as_percent_of_the_mean_size": 2.6, "mean_absolute_difference_in_changes_between_members_as_percent_of_their_mean_size": null}, "r²SCAN against HSE06": {"on_each_member's_sign": {"agree": 2, "disagree": 0}, "on_each_pair's_order": {"agree": 0, "disagree": 0}, "mean_difference": -0.01, "mean_absolute_difference_as_percent_of_the_mean_size": 5.3, "mean_absolute_difference_in_changes_between_members_as_percent_of_their_mean_size": null}}}, {"quantity": "the classical barrier to capturing an electron, in eV, where the level is in the gap and the curves give one under 2.5", "methods_and_checks": ["DFT, in supercells of 120 to 224 sites, with the screened hybrid HSE06, r²SCAN with 1/ε∞ of exact exchange (DD-r²SCAN), the middle-range hybrid HISS and plain r²SCAN. Each has its own band edges and its own curves, along the line between the two charges' minima. A small v is a vacancy. These missed their lab check: half of 16 in HSE06 were 0.12 to 2.3 eV where the measured activation energy is under 0.09, so a high one doesn't show that the real capture is slow."], "members": [{"member": "(+1/0)", "note": "Its own record has further notes. HSE06's is over 2.5. r²SCAN's rests on an extended curve."}, {"member": "(0/-1)", "note": "HSE06's and r²SCAN's rest on an extended curve."}]}, {"quantity": "the classical barrier to capturing a hole, in eV, where the level is in the gap and the curves give one under 2.5", "methods_and_checks": ["DFT, in supercells of 120 to 224 sites, with the screened hybrid HSE06, r²SCAN with 1/ε∞ of exact exchange (DD-r²SCAN), the middle-range hybrid HISS and plain r²SCAN. Each has its own band edges and its own curves, along the line between the two charges' minima. A small v is a vacancy. These missed their lab check: half of 16 in HSE06 were 0.12 to 2.3 eV where the measured activation energy is under 0.09, so a high one doesn't show that the real capture is slow."], "members": [{"member": "(+1/0)", "note": "Its own record has further notes. HSE06's, DD-r²SCAN's, HISS's and r²SCAN's rest on an extended curve.", "HSE06": 0.04, "HISS": 0.03, "r²SCAN": 0.08}, {"member": "(0/-1)", "note": "HSE06's, DD-r²SCAN's, HISS's and r²SCAN's rest on an extended curve."}]}]}